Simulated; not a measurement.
{"series": "Responses to fields and strains: HfO2 with 8 Zr on cation sites, in a cell of 32 formula units, stress-free", "what_changes": "the dopants' arrangement", "about": "These values are gathered from the members' own records, and the series may have further members that aren't given here. A pair of members is compared in the methods that have both. The methods disagree on it if two put it in opposite orders, each by more than any stated margin, and it's otherwise too close to tell if one is within that margin. Signs are counted likewise. A percentage is null where the mean size is within the margin. Agreement between methods doesn't show that they're right.", "quantities": [{"quantity": "the polar phase's mean static permittivity", "methods_and_checks": ["DFT, for one domain at 0 K, from structures that the learned potential PET-MAD proposed. Each functional has its own relaxations. Against measurements, the static permittivity of stress-free cells in r²SCAN+rVV10 had errors of −31 to +145% (8 values) in HfO2 and its alloys and −11 to +27% (6 values) in ZrO2 and its alloys."], "members": [{"member": "in quasi-random arrangement 1", "r²SCAN+rVV10": 21.9, "r²SCAN": 22.6, "PBEsol": 23.2, "LDA": 21.9, "HSE06": 21.7}, {"member": "filling adjacent cation planes in turn, normal to the polar phase's a axis", "r²SCAN+rVV10": 21.9, "r²SCAN": 22.6, "PBEsol": 23.2, "LDA": 21.9, "HSE06": 21.7}, {"member": "filling adjacent cation planes in turn, normal to the polar phase's b axis", "r²SCAN+rVV10": 21.9, "r²SCAN": 22.6, "PBEsol": 23.2, "LDA": 21.9, "HSE06": 21.7}, {"member": "filling adjacent cation planes in turn, normal to the polar phase's c axis", "r²SCAN+rVV10": 21.9, "r²SCAN": 22.6, "PBEsol": 23.2, "LDA": 21.9, "HSE06": 21.7}], "agreement": {"margin": 0.2, "all methods": {"on_each_member's_sign": {"agree": 4, "disagree": 0}, "on_each_pair's_order": {"agree": 0, "disagree": 0, "too_close_to_tell": 6}}, "r²SCAN against r²SCAN+rVV10": {"on_each_member's_sign": {"agree": 4, "disagree": 0}, "on_each_pair's_order": {"agree": 0, "disagree": 0, "too_close_to_tell": 6}, "mean_difference": 0.7, "mean_absolute_difference_as_percent_of_the_mean_size": 3.2, "mean_absolute_difference_in_changes_between_members_as_percent_of_their_mean_size": null}, "PBEsol against r²SCAN+rVV10": {"on_each_member's_sign": {"agree": 4, "disagree": 0}, "on_each_pair's_order": {"agree": 0, "disagree": 0, "too_close_to_tell": 6}, "mean_difference": 1.3, "mean_absolute_difference_as_percent_of_the_mean_size": 5.9, "mean_absolute_difference_in_changes_between_members_as_percent_of_their_mean_size": null}, "LDA against r²SCAN+rVV10": {"on_each_member's_sign": {"agree": 4, "disagree": 0}, "on_each_pair's_order": {"agree": 0, "disagree": 0, "too_close_to_tell": 6}, "mean_difference": 0.0, "mean_absolute_difference_as_percent_of_the_mean_size": 0.0, "mean_absolute_difference_in_changes_between_members_as_percent_of_their_mean_size": null}, "HSE06 against r²SCAN+rVV10": {"on_each_member's_sign": {"agree": 4, "disagree": 0}, "on_each_pair's_order": {"agree": 0, "disagree": 0, "too_close_to_tell": 6}, "mean_difference": -0.2, "mean_absolute_difference_as_percent_of_the_mean_size": 0.9, "mean_absolute_difference_in_changes_between_members_as_percent_of_their_mean_size": null}}}, {"quantity": "the polar phase's e33, in C/m²", "methods_and_checks": ["DFT, for one domain at 0 K, from structures that the learned potential PET-MAD proposed. Each functional has its own relaxations. Signs are for an axis along the polarisation, as counted from the fluorite structure. This quantity wasn't checked against measurements in HfO2 or ZrO2."], "members": [{"member": "in quasi-random arrangement 1", "r²SCAN+rVV10": -1.46, "r²SCAN": -1.32, "PBEsol": -1.39, "LDA": -1.54, "HSE06": -1.32}, {"member": "filling adjacent cation planes in turn, normal to the polar phase's a axis", "r²SCAN+rVV10": -1.46, "r²SCAN": -1.33, "PBEsol": -1.39, "LDA": -1.55, "HSE06": -1.32}, {"member": "filling adjacent cation planes in turn, normal to the polar phase's b axis", "r²SCAN+rVV10": -1.47, "r²SCAN": -1.33, "PBEsol": -1.39, "LDA": -1.55, "HSE06": -1.32}, {"member": "filling adjacent cation planes in turn, normal to the polar phase's c axis", "r²SCAN+rVV10": -1.45, "r²SCAN": -1.32, "PBEsol": -1.38, "LDA": -1.53, "HSE06": -1.32}], "agreement": {"margin": 0.015, "all methods": {"on_each_member's_sign": {"agree": 4, "disagree": 0}, "on_each_pair's_order": {"agree": 0, "disagree": 0, "too_close_to_tell": 6}}, "r²SCAN against r²SCAN+rVV10": {"on_each_member's_sign": {"agree": 4, "disagree": 0}, "on_each_pair's_order": {"agree": 0, "disagree": 0, "too_close_to_tell": 6}, "mean_difference": 0.135, "mean_absolute_difference_as_percent_of_the_mean_size": 9.2, "mean_absolute_difference_in_changes_between_members_as_percent_of_their_mean_size": null}, "PBEsol against r²SCAN+rVV10": {"on_each_member's_sign": {"agree": 4, "disagree": 0}, "on_each_pair's_order": {"agree": 0, "disagree": 0, "too_close_to_tell": 6}, "mean_difference": 0.0725, "mean_absolute_difference_as_percent_of_the_mean_size": 5.0, "mean_absolute_difference_in_changes_between_members_as_percent_of_their_mean_size": null}, "LDA against r²SCAN+rVV10": {"on_each_member's_sign": {"agree": 4, "disagree": 0}, "on_each_pair's_order": {"agree": 1, "disagree": 0, "too_close_to_tell": 5}, "mean_difference": -0.0825, "mean_absolute_difference_as_percent_of_the_mean_size": 5.7, "mean_absolute_difference_in_changes_between_members_as_percent_of_their_mean_size": null}, "HSE06 against r²SCAN+rVV10": {"on_each_member's_sign": {"agree": 4, "disagree": 0}, "on_each_pair's_order": {"agree": 0, "disagree": 0, "too_close_to_tell": 6}, "mean_difference": 0.14, "mean_absolute_difference_as_percent_of_the_mean_size": 9.6, "mean_absolute_difference_in_changes_between_members_as_percent_of_their_mean_size": null}}}, {"quantity": "the polar phase's d33 with its plane clamped, in pm/V", "methods_and_checks": ["DFT, for one domain at 0 K, from structures that the learned potential PET-MAD proposed. Each functional has its own relaxations. Signs are for an axis along the polarisation, as counted from the fluorite structure. This quantity wasn't checked against measurements in HfO2 or ZrO2."], "members": [{"member": "in quasi-random arrangement 1", "r²SCAN+rVV10": -3.65, "r²SCAN": -3.28, "PBEsol": -3.62, "LDA": -3.89, "HSE06": -3.21}, {"member": "filling adjacent cation planes in turn, normal to the polar phase's a axis", "r²SCAN+rVV10": -3.67, "r²SCAN": -3.3, "PBEsol": -3.63, "LDA": -3.91, "HSE06": -3.22}, {"member": "filling adjacent cation planes in turn, normal to the polar phase's b axis", "r²SCAN+rVV10": -3.69, "r²SCAN": -3.32, "PBEsol": -3.64, "LDA": -3.93, "HSE06": -3.22}, {"member": "filling adjacent cation planes in turn, normal to the polar phase's c axis", "r²SCAN+rVV10": -3.63, "r²SCAN": -3.27, "PBEsol": -3.61, "LDA": -3.87, "HSE06": -3.21}], "agreement": {"margin": 0.05, "all methods": {"on_each_member's_sign": {"agree": 4, "disagree": 0}, "on_each_pair's_order": {"agree": 0, "disagree": 0, "too_close_to_tell": 6}}, "r²SCAN against r²SCAN+rVV10": {"on_each_member's_sign": {"agree": 4, "disagree": 0}, "on_each_pair's_order": {"agree": 0, "disagree": 0, "too_close_to_tell": 6}, "mean_difference": 0.368, "mean_absolute_difference_as_percent_of_the_mean_size": 10.0, "mean_absolute_difference_in_changes_between_members_as_percent_of_their_mean_size": null}, "PBEsol against r²SCAN+rVV10": {"on_each_member's_sign": {"agree": 4, "disagree": 0}, "on_each_pair's_order": {"agree": 0, "disagree": 0, "too_close_to_tell": 6}, "mean_difference": 0.035, "mean_absolute_difference_as_percent_of_the_mean_size": 1.0, "mean_absolute_difference_in_changes_between_members_as_percent_of_their_mean_size": null}, "LDA against r²SCAN+rVV10": {"on_each_member's_sign": {"agree": 4, "disagree": 0}, "on_each_pair's_order": {"agree": 1, "disagree": 0, "too_close_to_tell": 5}, "mean_difference": -0.24, "mean_absolute_difference_as_percent_of_the_mean_size": 6.6, "mean_absolute_difference_in_changes_between_members_as_percent_of_their_mean_size": null}, "HSE06 against r²SCAN+rVV10": {"on_each_member's_sign": {"agree": 4, "disagree": 0}, "on_each_pair's_order": {"agree": 0, "disagree": 0, "too_close_to_tell": 6}, "mean_difference": 0.445, "mean_absolute_difference_as_percent_of_the_mean_size": 12.2, "mean_absolute_difference_in_changes_between_members_as_percent_of_their_mean_size": null}}}, {"quantity": "the tetragonal phase's mean static permittivity", "methods_and_checks": ["DFT, for one domain at 0 K, from structures that the learned potential PET-MAD proposed. Each functional has its own relaxations. Against measurements, the static permittivity of stress-free cells in r²SCAN+rVV10 had errors of −31 to +145% (8 values) in HfO2 and its alloys and −11 to +27% (6 values) in ZrO2 and its alloys."], "members": [{"member": "in quasi-random arrangement 1", "r²SCAN+rVV10": 68.9, "r²SCAN": 96.0, "PBEsol": 72.9, "LDA": 50.6, "HSE06": 71.1}, {"member": "filling adjacent cation planes in turn, normal to the polar phase's a axis", "r²SCAN+rVV10": 72.9, "r²SCAN": 111.3, "PBEsol": 76.6, "LDA": 51.6, "HSE06": 74.5}, {"member": "filling adjacent cation planes in turn, normal to the polar phase's b axis", "r²SCAN+rVV10": 69.3, "r²SCAN": 95.3, "PBEsol": 73.2, "LDA": 51.0, "HSE06": 71.0}, {"member": "filling adjacent cation planes in turn, normal to the polar phase's c axis", "r²SCAN+rVV10": 69.3, "r²SCAN": 95.4, "PBEsol": 73.1, "LDA": 51.0, "HSE06": 71.0}], "agreement": {"margin": 0.5, "all methods": {"on_each_member's_sign": {"agree": 4, "disagree": 0}, "on_each_pair's_order": {"agree": 3, "disagree": 0, "too_close_to_tell": 3}}, "r²SCAN against r²SCAN+rVV10": {"on_each_member's_sign": {"agree": 4, "disagree": 0}, "on_each_pair's_order": {"agree": 3, "disagree": 0, "too_close_to_tell": 3}, "mean_difference": 29.4, "mean_absolute_difference_as_percent_of_the_mean_size": 41.9, "mean_absolute_difference_in_changes_between_members_as_percent_of_their_mean_size": 318.3}, "PBEsol against r²SCAN+rVV10": {"on_each_member's_sign": {"agree": 4, "disagree": 0}, "on_each_pair's_order": {"agree": 3, "disagree": 0, "too_close_to_tell": 3}, "mean_difference": 3.85, "mean_absolute_difference_as_percent_of_the_mean_size": 5.5, "mean_absolute_difference_in_changes_between_members_as_percent_of_their_mean_size": 8.3}, "LDA against r²SCAN+rVV10": {"on_each_member's_sign": {"agree": 4, "disagree": 0}, "on_each_pair's_order": {"agree": 3, "disagree": 0, "too_close_to_tell": 3}, "mean_difference": -19.1, "mean_absolute_difference_as_percent_of_the_mean_size": 27.2, "mean_absolute_difference_in_changes_between_members_as_percent_of_their_mean_size": 75.0}, "HSE06 against r²SCAN+rVV10": {"on_each_member's_sign": {"agree": 4, "disagree": 0}, "on_each_pair's_order": {"agree": 3, "disagree": 0, "too_close_to_tell": 3}, "mean_difference": 1.8, "mean_absolute_difference_as_percent_of_the_mean_size": 2.6, "mean_absolute_difference_in_changes_between_members_as_percent_of_their_mean_size": 15.0}}}, {"quantity": "the monoclinic phase's mean static permittivity", "methods_and_checks": ["DFT, for one domain at 0 K, from structures that the learned potential PET-MAD proposed. Each functional has its own relaxations. Against measurements, the static permittivity of stress-free cells in r²SCAN+rVV10 had errors of −31 to +145% (8 values) in HfO2 and its alloys and −11 to +27% (6 values) in ZrO2 and its alloys."], "members": [{"member": "in quasi-random arrangement 1", "r²SCAN+rVV10": 17.9, "r²SCAN": 18.2, "PBEsol": 18.8, "LDA": 18.0, "HSE06": 17.5}, {"member": "filling adjacent cation planes in turn, normal to the polar phase's a axis", "r²SCAN+rVV10": 17.9, "r²SCAN": 18.2, "PBEsol": 18.8, "LDA": 18.0, "HSE06": 17.5}, {"member": "filling adjacent cation planes in turn, normal to the polar phase's b axis", "r²SCAN+rVV10": 17.9, "r²SCAN": 18.2, "PBEsol": 18.8, "LDA": 18.0, "HSE06": 17.5}, {"member": "filling adjacent cation planes in turn, normal to the polar phase's c axis", "r²SCAN+rVV10": 17.9, "r²SCAN": 18.2, "PBEsol": 18.8, "LDA": 18.0, "HSE06": 17.5}], "agreement": {"margin": 0.2, "all methods": {"on_each_member's_sign": {"agree": 4, "disagree": 0}, "on_each_pair's_order": {"agree": 0, "disagree": 0, "too_close_to_tell": 6}}, "r²SCAN against r²SCAN+rVV10": {"on_each_member's_sign": {"agree": 4, "disagree": 0}, "on_each_pair's_order": {"agree": 0, "disagree": 0, "too_close_to_tell": 6}, "mean_difference": 0.3, "mean_absolute_difference_as_percent_of_the_mean_size": 1.7, "mean_absolute_difference_in_changes_between_members_as_percent_of_their_mean_size": null}, "PBEsol against r²SCAN+rVV10": {"on_each_member's_sign": {"agree": 4, "disagree": 0}, "on_each_pair's_order": {"agree": 0, "disagree": 0, "too_close_to_tell": 6}, "mean_difference": 0.9, "mean_absolute_difference_as_percent_of_the_mean_size": 5.0, "mean_absolute_difference_in_changes_between_members_as_percent_of_their_mean_size": null}, "LDA against r²SCAN+rVV10": {"on_each_member's_sign": {"agree": 4, "disagree": 0}, "on_each_pair's_order": {"agree": 0, "disagree": 0, "too_close_to_tell": 6}, "mean_difference": 0.1, "mean_absolute_difference_as_percent_of_the_mean_size": 0.6, "mean_absolute_difference_in_changes_between_members_as_percent_of_their_mean_size": null}, "HSE06 against r²SCAN+rVV10": {"on_each_member's_sign": {"agree": 4, "disagree": 0}, "on_each_pair's_order": {"agree": 0, "disagree": 0, "too_close_to_tell": 6}, "mean_difference": -0.4, "mean_absolute_difference_as_percent_of_the_mean_size": 2.2, "mean_absolute_difference_in_changes_between_members_as_percent_of_their_mean_size": null}}}]}